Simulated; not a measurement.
{"formula": "PuO2(O2)·4H2O", "space_group": "C2/c", "property": "relaxed structure and formation energy", "method": {"name": "r²SCAN+rVV10", "program": "dft", "known_error": "On molecular and organic crystals with hydrogen in our tests, none with a Hubbard U, it put 14 formation energies 0.1 eV per atom below their measured enthalpies, and made volumes 5% too small, on average."}, "notes": ["A learned potential took the relaxation's first steps, and DFT finished it. No distortion of lower symmetry was looked for, except any that an order of spins or orbitals brings, so the crystal may be unstable against one.", "The values with spin–orbit coupling rest on a further run, with no atom moved and the spins started along c. All the others leave it out. With Pa to Cm we haven't tested the coupling's effect on the formation energy against measurement, and it can differ much between functionals and between programs.", "The hull is built from a list of measured and predicted phases of these elements, in the same method. Most of those were relaxed by a learned potential and then loosely by DFT, which in a few left the potential's cell as it was.", "In our tests the cohesive energies of Th to Cm missed by up to 1 eV per atom.", "The density takes Pu's mass number as 244.", "The formation energy leaves out zero-point energy, which matters with so much hydrogen.", "A label such as O1 counts that element's sites, in the structure's order.", "The formation energy is relative to distorted δ-Pu (not its usual form, antiferromagnetic in r²SCAN+rVV10, unlike the real metal), O₂ molecules and H₂ molecules.", "Our list of phases has no other structure of this formula, so none was compared.", "A partly filled 5f shell has several states in r²SCAN, and a calculation can end in one that is up to 0.1 eV per atom above the lowest, with another gap and another ranking of the magnetic orders.", "The moments on plutonium are the spins alone, without the orbital moment, which opposes the spin and is usually as large or larger. The real moments on plutonium, and their order, may be quite different, or they may vanish.", "Plutonium has no stable isotope, so this crystal is radioactive.", "r²SCAN+rVV10 can choose the wrong magnetic order, or give one to a crystal that really has none."], "caution": "Some of these results are doubtful; see the notes after them.", "values": {"formation_energy_eV_per_atom": -1.386, "energy_above_hull_meV_per_atom": 16, "cohesive_energy_eV_per_atom": 4.04, "band_gap_eV": 1.41, "gap_is_direct": true, "least_direct_gap_eV": 1.41, "density_g_per_cm3": 4.01, "volume_Å3_per_atom": 9.26, "magnetic_order": "ferromagnetic", "kind_of_order_is_decided_in_this_method": false, "net_moment_μB_per_formula_unit": 2.0, "formation_energy_with_spin_orbit_eV_per_atom": -1.403, "band_gap_with_spin_orbit_eV": 1.37, "dimensions_of_bonding": 1, "is_polar": false, "nearest_neighbours_Å": {"O–H": 0.97, "O–O": 1.43, "Pu–O": 1.77}, "neighbours": {"Pu": "8 O (2 at 1.77 and 6 at 2.36 to 2.41 Å, the nearest two 180° apart)", "O1": "1 Pu at 1.77 Å", "O2": "1 O at 1.43 Å and 2 Pu at 2.36 and 2.37 Å", "O3": "2 H at 0.97 and 0.99 Å (106° apart)", "O4": "2 H at 0.99 Å (106° apart) and 1 Pu at 2.41 Å", "H1": "1 O at 0.97 Å, facing 1 O at 1.97 Å (O–H···O 167°)", "H2, H3 and H4": "1 O at 0.99 Å, facing 1 O at 1.68 to 1.71 Å (O–H···O 172 to 179°)"}, "lowest_mixture_of_other_formulas": [{"formula": "H2O", "space_group": "R-3", "share_of_atoms": 0.706, "formation_energy_eV_per_atom": -1.067, "structure_is_from": "the Materials Project"}, {"formula": "PuO2", "space_group": "Fm-3m", "share_of_atoms": 0.176, "formation_energy_eV_per_atom": -3.627, "structure_is_from": "the Materials Project"}, {"formula": "O2", "space_group": "C2/m", "share_of_atoms": 0.118, "formation_energy_eV_per_atom": -0.068, "structure_is_from": "the Materials Project"}], "energy_above_that_mixture_meV_per_atom": 16}, "structure": {"cell": {"a": 13.894, "b": 6.413, "c": 8.471, "beta": 123.49}, "sites": [["Pu", "4a", 0, 0, 0], ["O", "8f", 0.0241, 0.2549, 0.0934], ["O", "8f", 0.0617, 0.1209, 0.8063], ["O", "8f", 0.1653, 0.4874, 0.9602], ["O", "8f", 0.2027, 0.0817, 0.6674], ["H", "8f", 0.1082, 0.4099, 0.4401], ["H", "8f", 0.1215, 0.3599, 0.8946], ["H", "8f", 0.2485, 0.4476, 0.3814], ["H", "8f", 0.2483, 0.4449, 0.195]], "relaxed_in": "r²SCAN+rVV10", "before_relaxation": {"source": "a guess, made by putting other elements into another crystal's structure, and relaxing or resizing it with learned potentials", "space_group": "C2/c", "cell": {"a": 13.681, "b": 6.722, "c": 8.557, "beta": 123.71}, "sites": [["Pu", "4a", 0, 0, 0], ["O", "8f", 0.014, 0.2479, 0.0837], ["O", "8f", 0.0629, 0.124, 0.8056], ["O", "8f", 0.1576, 0.4883, 0.9521], ["O", "8f", 0.2079, 0.0551, 0.676], ["H", "8f", 0.0966, 0.4163, 0.4271], ["H", "8f", 0.118, 0.3608, 0.8945], ["H", "8f", 0.2411, 0.4609, 0.3713], ["H", "8f", 0.2421, 0.4634, 0.1857]]}}, "notes_on_the_results": {"notes": ["The lowest orders that were compared lie within 1 meV per magnetic atom of each other, so in this method the crystal would order only below about 10 K, if at all, unless other pairs of spins couple more strongly.", "Through its 8 O, Pu shares edges with 2 Pu.", "The strongest bonds, judged by their lengths, form chains and separate H₂O groups, and the shortest contact between those is O–H at 1.68 Å. Between atoms other than H it is O–O at 2.66 Å.", "The relaxed crystal is itself among the listed phases, one built by analogy with a form of UO₈H₈.", "The magnetic order is undecided, since the lowest states are too close to rank with confidence.", "The band gap is direct, at the zone-boundary point k = (1, 0, 0). Both edges of the gap belong to the majority spin. The valence bands are as high at the zone-boundary point k = (0, 0, 0.5), to within 0.01 eV. The conduction bands are as low at the zone-boundary point k = (0.5, 0.5, 0), to within 0.01 eV. r²SCAN puts the filled 5f levels of plutonium too high and the empty ones too low, so the real gap may be much wider than r²SCAN's, as it was by 1.5 to 2 eV in our tests of three dioxides. Here k is in the reciprocal axes of the conventional cell."]}, "run_times": {"relaxation_and_ground_state": ["The learned potential PET-OMat, first guess at the structure, which DFT may not use (34 atoms): 13 s on 4 vCPUs (AMD EPYC).", "r²SCAN+rVV10 single point, 21 runs: from 36 s (34 atoms, 36 k-points, spin-polarised, light settings) to 3.3 min (68 atoms, 16 k-points, spin-polarised, light settings) on 16 vCPUs, summing to 35 min.", "r²SCAN+rVV10 relaxation, 4 runs (spin-polarised): from 79 s (34 atoms, 144 k-points, 2 steps) to 8.6 min (34 atoms, 30 k-points, 18 steps) on 16 vCPUs, summing to 18 min.", "r²SCAN+rVV10 single point with band energies, 3 runs (34 atoms, spin-polarised): from 42 s (24 k-points, bands at 17 k-points) to 2.4 min (144 k-points, bands at 86 k-points) on 16 vCPUs (Intel Xeon), summing to 4.9 min.", "r²SCAN+rVV10+SOC single point with band energies (34 atoms, 24 k-points, bands at 17 k-points): 2.7 min on 16 vCPUs (Intel Xeon).", "Together these used 16 vCPU-hours."]}}